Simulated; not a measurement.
{"formula": "Y2Co3NiAs4", "space_group": "P-4m2", "property": "Bader charges", "method": {"name": "r²SCAN, with Bader's analysis of the density", "program": "our DFT code", "known_error": "In our tests on over 100 crystals, our DFT code's and VASP's mean charges of an element differed by 0.01 e in the median, and by about 0.3 e at most, in perchlorates, where our DFT code's match a calculation with all the electrons."}, "notes": ["Sites are numbered by element in the order of the structure's list, and are given only where an element's atoms differ by 0.05 e or more.", "A Bader charge is not an oxidation state: in a salt it's usually smaller, and in an alloy it also counts how the atoms share the space.", "Our own script averages the atoms' charges, and gives any maximum of the density on a bond between two like atoms of a non-metal or metalloid to those atoms.", "Electrons between the atoms, as in an electride, count as an atom's unless the density has a maximum there.", "The remaining notes are on the crystal's structure and ground state.", "r²SCAN puts the magnetic metals Cr, Fe and Co too low in energy beside many of their compounds, so one that has been made can seem unstable, most of all where that element is among its competing phases.", "r²SCAN can give a metal moments that are too large, or that the real one lacks, and can choose the wrong order."], "caution": "The crystal's structure or ground state is in some doubt; see the notes after the results.", "values": {"mean_charges_e": {"Y": 1.74, "Co": -0.18, "Ni": -0.16, "As": -0.7}, "charges_of_unlike_sites_e": {"Co1": -0.02, "Co2": -0.26, "As1": -0.51, "As2": -0.5, "As3": -0.89}, "mean_basin_volumes_Å3": {"Y": 14.7, "Co": 12.9, "Ni": 13.5, "As": 18.6}}, "structure": {"cell": {"a": 4.084, "c": 9.35}, "sites": [["Y", "2g", 0, 0.5, 0.2527], ["Co", "1a", 0, 0, 0], ["Co", "2g", 0, 0.5, 0.6134], ["Ni", "1b", 0.5, 0.5, 0], ["As", "1c", 0.5, 0.5, 0.5], ["As", "1d", 0, 0, 0.5], ["As", "2g", 0, 0.5, 0.8612]], "relaxed_in": "r²SCAN", "starting_structure": "a calculated one from the Alexandria database"}, "ground_state": {"method": "r²SCAN", "program": "our DFT code", "energy_above_hull_meV_per_atom": 88, "magnetic_order": "antiferromagnetic", "kind_of_order_is_decided_in_this_method": false}, "notes_on_the_results": {"notes": ["The remaining notes are on the crystal's structure and ground state.", "The magnetic order is undecided, since the lowest states are too close to rank with confidence."]}, "run_times": {"this_property": ["Our DFT code, r²SCAN single point with Bader charges (20 atoms, 288 k-points, spin-polarised): 65 s on 16 vCPUs (AMD EPYC)."]}}